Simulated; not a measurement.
{"material": "monolayer antimonene on PtTe₂", "family": "contacts to monolayer semiconductors", "design": {"channel": "antimonene", "contact": "PtTe2", "face": null}, "system": "monolayer antimonene on PtTe₂", "channel": "antimonene", "contact": "PtTe₂", "contact_structure": "1T", "contact_face": "(0001)", "method": "One unstrained sheet on a slab of the contact, relaxed in r²SCAN+rVV10 by our DFT code, with 0.1 eV of Gaussian smearing, from a structure that the learned potential PET-MAD had chosen and relaxed. The free sheet's HSE06 band edges, with spin–orbit shifts from r²SCAN in VASP, are placed by the electrostatic potential at the sheet's innermost atoms. The values are the cells' weighted mean.", "check_against_measurements": {"summary": "Against published spectra of 18 monolayers on clean conductors (such as those of Bruix et al.), hole barriers were 0.20 eV off (root mean square, and 0.64 at worst), and the change from one channel to another 0.13 eV off, while three monolayer transistors' electron barriers (Xing et al. and Liu et al.) were 0.16 to 0.63 eV under the calculated ones. The change from one contact to another is much less sure: in those spectra it was 0.23 eV off, no better than predicting no change (0.20), and in devices, mostly of thicker flakes that were calculated as one sheet, it was 0.34 eV off against 0.42, a gain that rests on one laboratory's series, with only 5 of 14 large calculated changes measured at half their size or more. One more measured contact gave no result, as its relaxation didn't settle. A later comparison, with one spectrum each of MoSSe, WSSe, PtTe₂, phosphorene, arsenene and PbI₂ (such as that of Sakano et al.), was worse: their hole barriers were 0.38 eV off (0.73 for phosphorene), and a change of channel 0.41 eV, against 0.73 for predicting none. Beyond those, only the dichalcogenides of Mo and W, PtSe₂, InSe and GaSe were compared. The other properties, the metallic compounds and most of the other contacts weren't.", "properties": {"electron barrier": {"bar": "missed, with an error of 0.23 eV in a change of contact in spectra, against 0.20 for predicting no change, though it met the bar in devices and, over all the spectra, for a change of channel", "least_change_taken_as_resolved": "0.45 eV"}, "hole barrier": {"bar": "missed, with an error of 0.23 eV in a change of contact in spectra, against 0.20 for predicting no change, though it met the bar in devices and, over all the spectra, for a change of channel", "least_change_taken_as_resolved": "0.45 eV"}}, "failed": {"a barrier's change between two contacts, against spectra": "an error in a change of 0.23 eV, against a bar of 0.40 and 0.20 for predicting no change, though it beat that against devices"}}, "limits": "This is an ideal, clean and static contact to an undoped sheet, unlike a metal that is evaporated straight onto one. The free sheet's edges are moved rigidly, which leaves out the contact's screening of the gap and the mixing of their states. Barriers read from transistors can be far lower. Only pure Fe, Co and Ni have spin, and no charge density wave is looked for, though a contact's free top layer can relax into one. The sheet can shift one thin slab's work function by up to about 0.3 eV.", "caution": "Some of these results are doubtful; see the notes after them.", "definitions": "The electron barrier is the sheet's conduction edge less the Fermi level, and the hole barrier the Fermi level less its valence edge. The spacing is between the two facing planes of atoms. The work of separation parts the two without letting either relax.", "free_sheet": {"structure": "buckled honeycomb", "lattice_A": [4.071, 4.071], "ionisation_energy_eV": 4.9, "electron_affinity_eV": 3.431}, "values": {"electron_barrier_eV": 0.882, "hole_barrier_eV": 0.587, "work_function_of_slab_underside_eV": 4.429, "vacuum_level_change_on_adding_sheet_eV": -0.094, "rigid_work_of_separation_J_per_m2": 0.334, "spacing_between_outer_planes_A": 3.041}, "cells": [{"contact_thickness": "2 layers", "contact_strains": [0.0072, 0.0072], "area_A2": 14.35, "weight": 0.818, "values": {"electron_barrier_eV": 0.888, "hole_barrier_eV": 0.581, "work_function_of_slab_underside_eV": 4.438, "vacuum_level_change_on_adding_sheet_eV": -0.095, "rigid_work_of_separation_J_per_m2": 0.355, "spacing_between_outer_planes_A": 2.917}, "largest_force_eV_per_A": 0.017, "structure_from_learned_potential": {"cell_A": [[4.071, 0.0, 0.0], [-2.035, 3.525, 0.0], [0.0, 0.0, 26.889]], "symbols": ["Sb", "Sb", "Te", "Pt", "Te", "Te", "Pt", "Te"], "positions_A": [[2.064, 1.163, 18.232], [4.099, 2.338, 19.889], [0.006, 0.001, 15.24], [2.044, 1.175, 13.864], [0.008, 2.351, 12.513], [0.0, 0.0, 9.724], [2.035, 1.175, 8.371], [0.0, 2.35, 7.0]]}, "structure_after_dft": {"cell_A": [[4.071, 0.0, 0.0], [-2.035, 3.525, 0.0], [0.0, 0.0, 26.889]], "symbols": ["Sb", "Sb", "Te", "Pt", "Te", "Te", "Pt", "Te"], "positions_A": [[2.046, 1.166, 18.06], [4.081, 2.341, 19.681], [0.006, -0.003, 15.144], [2.041, 1.172, 13.764], [0.005, 2.348, 12.434], [0.0, 0.0, 9.924], [2.035, 1.175, 8.596], [0.0, 2.35, 7.225]]}}, {"contact_thickness": "2 layers", "contact_strains": [-0.0323, -0.0323], "area_A2": 172.2, "weight": 0.182, "values": {"electron_barrier_eV": 0.853, "hole_barrier_eV": 0.616, "work_function_of_slab_underside_eV": 4.391, "vacuum_level_change_on_adding_sheet_eV": -0.091, "rigid_work_of_separation_J_per_m2": 0.239, "spacing_between_outer_planes_A": 3.597}, "largest_force_eV_per_A": 0.008, "structure_from_learned_potential": {"cell_A": [[0.0, 14.101, 0.0], [-12.212, -7.051, 0.0], [0.0, 0.0, 28.045]], "symbols": ["Sb", "Sb", "Sb", "Sb", "Sb", "Sb", "Sb", "Sb", "Sb", "Sb", "Sb", "Sb", "Sb", "Sb", "Sb", "Sb", "Sb", "Sb", "Sb", "Sb", "Sb", "Sb", "Sb", "Sb", "Te", "Te", "Te", "Te", "Te", "Te", "Te", "Te", "Te", "Te", "Te", "Te", "Te", "Pt", "Pt", "Pt", "Pt", "Pt", "Pt", "Pt", "Pt", "Pt", "Pt", "Pt", "Pt", "Pt", "Te", "Te", "Te", "Te", "Te", "Te", "Te", "Te", "Te", "Te", "Te", "Te", "Te", "Te", "Te", "Te", "Te", "Te", "Te", "Te", "Te", "Te", "Te", "Te", "Te", "Te", "Pt", "Pt", "Pt", "Pt", "Pt", "Pt", "Pt", "Pt", "Pt", "Pt", "Pt", "Pt", "Pt", "Te", "Te", "Te", "Te", "Te", "Te", "Te", "Te", "Te", "Te", "Te", "Te", "Te"], "positions_A": [[-10.549, 8.339, 19.174], [-8.584, 9.516, 20.904], [-6.516, 8.29, 19.342], [-4.49, 9.554, 20.947], [-8.532, 11.86, 19.235], [-6.491, 13.002, 20.907], [-10.543, 15.372, 19.222], [-8.52, 16.516, 20.915], [-4.496, 11.842, 19.205], [-2.395, 13.02, 20.783], [-6.454, 15.367, 19.279], [-4.415, 16.489, 20.978], [-8.476, 18.861, 19.264], [-6.546, 20.062, 21.03], [-0.395, 11.847, 19.084], [1.609, 13.007, 20.789], [-2.401, 15.432, 19.219], [-0.34, 16.551, 20.878], [-4.438, 18.917, 19.445], [-2.376, 20.119, 21.045], [-0.388, 18.964, 19.312], [1.688, 20.113, 20.925], [-2.474, 22.419, 19.32], [-0.37, 23.665, 20.83], [-0.018, 0.004, 15.829], [-0.979, 3.775, 15.786], [-3.792, 1.083, 15.798], [-6.568, -1.625, 15.855], [-9.392, -4.336, 15.836], [-1.867, 7.56, 15.76], [-4.707, 4.893, 15.733], [-7.531, 2.207, 15.814], [-10.345, -0.554, 15.849], [-2.798, 11.366, 15.816], [-5.597, 8.676, 15.772], [-8.443, 6.01, 15.778], [-11.26, 3.266, 15.825], [-1.59, 1.612, 14.342], [-2.505, 5.412, 14.286], [-5.343, 2.707, 14.32], [-8.144, 0.001, 14.403], [-10.968, -2.713, 14.378], [-3.421, 9.213, 14.318], [-6.263, 6.529, 14.291], [-9.08, 3.821, 14.345], [-11.875, 1.083, 14.358], [-4.39, -1.104, 14.37], [-7.202, -3.786, 14.375], [-10.036, 7.617, 14.356], [-0.618, 11.931, 14.361], [-2.201, -0.568, 12.909], [-3.146, 3.226, 12.874], [-5.965, 0.512, 12.926], [-8.774, -2.159, 12.952], [-11.61, -4.871, 12.914], [-4.061, 7.059, 12.857], [-6.902, 4.346, 12.876], [-9.684, 1.633, 12.929], [-0.286, 5.969, 12.902], [-5.012, 10.842, 12.912], [-7.854, 8.172, 12.901], [-10.654, 5.448, 12.905], [-1.214, 9.766, 12.9], [0.0, 0.0, 9.904], [-0.939, 3.796, 9.904], [-3.758, 1.085, 9.904], [-6.576, -1.627, 9.904], [-9.394, -4.339, 9.904], [-1.879, 7.593, 9.904], [-4.697, 4.881, 9.904], [-7.515, 2.169, 9.904], [-10.333, -0.542, 9.904], [-2.818, 11.389, 9.904], [-5.636, 8.678, 9.904], [-8.454, 5.966, 9.904], [-11.272, 3.254, 9.904], [-1.566, 1.627, 8.462], [-2.505, 5.424, 8.462], [-5.323, 2.712, 8.462], [-8.141, 0.0, 8.462], [-10.959, -2.712, 8.462], [-3.444, 9.22, 8.462], [-6.262, 6.508, 8.462], [-9.081, 3.796, 8.462], [-11.899, 1.085, 8.462], [-4.384, -1.085, 8.462], [-7.202, -3.796, 8.462], [-10.02, 7.593, 8.462], [-0.626, 11.932, 8.462], [-2.192, -0.542, 7.0], [-3.131, 3.254, 7.0], [-5.949, 0.542, 7.0], [-8.768, -2.169, 7.0], [-11.586, -4.881, 7.0], [-4.071, 7.05, 7.0], [-6.889, 4.339, 7.0], [-9.707, 1.627, 7.0], [-0.313, 5.966, 7.0], [-5.01, 10.847, 7.0], [-7.828, 8.135, 7.0], [-10.646, 5.424, 7.0], [-1.252, 9.762, 7.0]]}, "structure_after_dft": {"cell_A": [[0.0, 14.101, 0.0], [-12.212, -7.051, 0.0], [0.0, 0.0, 28.045]], "symbols": ["Sb", "Sb", "Sb", "Sb", "Sb", "Sb", "Sb", "Sb", "Sb", "Sb", "Sb", "Sb", "Sb", "Sb", "Sb", "Sb", "Sb", "Sb", "Sb", "Sb", "Sb", "Sb", "Sb", "Sb", "Te", "Te", "Te", "Te", "Te", "Te", "Te", "Te", "Te", "Te", "Te", "Te", "Te", "Pt", "Pt", "Pt", "Pt", "Pt", "Pt", "Pt", "Pt", "Pt", "Pt", "Pt", "Pt", "Pt", "Te", "Te", "Te", "Te", "Te", "Te", "Te", "Te", "Te", "Te", "Te", "Te", "Te", "Te", "Te", "Te", "Te", "Te", "Te", "Te", "Te", "Te", "Te", "Te", "Te", "Te", "Pt", "Pt", "Pt", "Pt", "Pt", "Pt", "Pt", "Pt", "Pt", "Pt", "Pt", "Pt", "Pt", "Te", "Te", "Te", "Te", "Te", "Te", "Te", "Te", "Te", "Te", "Te", "Te", "Te"], "positions_A": [[-10.56, 8.343, 19.108], [-8.601, 9.52, 20.823], [-6.508, 8.266, 19.351], [-4.495, 9.562, 20.918], [-8.547, 11.851, 19.164], [-6.508, 12.991, 20.814], [-10.548, 15.373, 19.152], [-8.539, 16.502, 20.844], [-4.512, 11.812, 19.15], [-2.408, 13.009, 20.679], [-6.449, 15.373, 19.249], [-4.423, 16.469, 20.948], [-8.451, 18.862, 19.248], [-6.567, 20.059, 21.04], [-0.408, 11.837, 19.004], [1.593, 13.006, 20.683], [-2.419, 15.444, 19.183], [-0.343, 16.537, 20.808], [-4.451, 18.923, 19.487], [-2.378, 20.111, 21.052], [-0.427, 18.968, 19.297], [1.684, 20.112, 20.831], [-2.495, 22.392, 19.329], [-0.365, 23.667, 20.743], [-0.013, -0.001, 15.64], [-0.965, 3.77, 15.621], [-3.782, 1.079, 15.623], [-6.564, -1.623, 15.659], [-9.388, -4.339, 15.646], [-1.862, 7.571, 15.608], [-4.704, 4.886, 15.593], [-7.528, 2.201, 15.635], [-10.342, -0.555, 15.656], [-2.792, 11.375, 15.634], [-5.604, 8.679, 15.614], [-8.453, 6.002, 15.616], [-11.262, 3.263, 15.637], [-1.583, 1.614, 14.166], [-2.504, 5.413, 14.149], [-5.337, 2.711, 14.16], [-8.142, 0.002, 14.211], [-10.964, -2.716, 14.192], [-3.424, 9.214, 14.159], [-6.26, 6.523, 14.149], [-9.079, 3.816, 14.17], [-11.881, 1.081, 14.179], [-4.384, -1.098, 14.184], [-7.196, -3.79, 14.192], [-10.029, 7.609, 14.174], [-0.618, 11.93, 14.172], [-2.197, -0.559, 12.766], [-3.142, 3.24, 12.753], [-5.958, 0.526, 12.786], [-8.769, -2.164, 12.802], [-11.602, -4.876, 12.771], [-4.061, 7.052, 12.747], [-6.894, 4.35, 12.754], [-9.691, 1.632, 12.785], [-0.3, 5.963, 12.771], [-5.005, 10.839, 12.774], [-7.837, 8.156, 12.77], [-10.647, 5.44, 12.763], [-1.227, 9.76, 12.763], [0.0, 0.0, 10.058], [-0.939, 3.796, 10.058], [-3.758, 1.085, 10.058], [-6.576, -1.627, 10.058], [-9.394, -4.339, 10.058], [-1.879, 7.593, 10.058], [-4.697, 4.881, 10.058], [-7.515, 2.169, 10.058], [-10.333, -0.542, 10.058], [-2.818, 11.389, 10.058], [-5.636, 8.678, 10.058], [-8.454, 5.966, 10.058], [-11.272, 3.254, 10.058], [-1.566, 1.627, 8.655], [-2.505, 5.424, 8.655], [-5.323, 2.712, 8.655], [-8.141, 0.0, 8.655], [-10.959, -2.712, 8.655], [-3.444, 9.22, 8.655], [-6.262, 6.508, 8.655], [-9.081, 3.796, 8.655], [-11.899, 1.085, 8.655], [-4.384, -1.085, 8.655], [-7.202, -3.796, 8.655], [-10.02, 7.593, 8.655], [-0.626, 11.932, 8.655], [-2.192, -0.542, 7.199], [-3.131, 3.254, 7.199], [-5.949, 0.542, 7.199], [-8.768, -2.169, 7.199], [-11.586, -4.881, 7.199], [-4.071, 7.05, 7.199], [-6.889, 4.339, 7.199], [-9.707, 1.627, 7.199], [-0.313, 5.966, 7.199], [-5.01, 10.847, 7.199], [-7.828, 8.135, 7.199], [-10.646, 5.424, 7.199], [-1.252, 9.762, 7.199]]}}], "notes_on_the_results": {"notes": ["the two cells' spacings differ by over 0.5 Å, so they are bound in unlike ways, and their mean is neither one's"]}, "run_times": ["starting structure from the learned potential PET-MAD, 2 runs (8 to 102 atoms): 18 to 40 s each on 16 vCPUs (Intel Xeon).", "r²SCAN+rVV10 relaxation in our DFT code (8 atoms): 19 s on 16 vCPUs (AMD EPYC).", "r²SCAN+rVV10 single point in our DFT code (8 atoms): 19 s on 16 vCPUs (AMD EPYC).", "r²SCAN+rVV10 single points on the whole and its two parts in our DFT code (8 atoms): 21 s on 16 vCPUs (AMD EPYC).", "r²SCAN+rVV10 relaxation in our DFT code (102 atoms): 647 s on 60 vCPUs (AMD EPYC).", "r²SCAN+rVV10 single point in our DFT code (102 atoms): 184 s on 60 vCPUs (AMD EPYC).", "r²SCAN+rVV10 single points on the whole and its two parts in our DFT code (102 atoms): 165 s on 60 vCPUs (AMD EPYC)."]}